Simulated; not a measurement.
{"formula": "Y2Rh2Al", "space_group": "C2/c", "property": "electric field gradients and quadrupole couplings", "method": {"name": "r²SCAN", "program": "dft", "known_error": "In our tests on 74 crystals, 83 quadrupole couplings of various elements lay typically 10% from the measured ones, and within 25% four times in five, though small ones can be far off."}, "notes": ["The gradients are for atoms at rest. Vzz is the tensor's principal value of largest size. A coupling is the size of eQVzz/h, for the isotope's tabulated quadrupole moment Q (Stone, IAEA, INDC(NDS)-0833, 2021)."], "caution": "Some of these results are doubtful; see the notes after them.", "structure": {"cell": {"a": 10.107, "b": 5.465, "c": 7.528, "beta": 104.1}, "sites": [["Y", "8f", 0.1472, 0.145, 0.1492], ["Rh", "8f", 0.1313, 0.3629, 0.5064], ["Al", "4e", 0, 0.6299, 0.25]], "relaxed_in": "r²SCAN", "starting_structure": "a calculated one from the Alexandria database"}, "values": {"sites": {"Y": {"Vzz_1e21_V_per_m2": 6.16, "asymmetry": 0.99}, "Rh": {"Vzz_1e21_V_per_m2": -13.7, "asymmetry": 0.77}, "Al": {"Vzz_1e21_V_per_m2": -2.24, "asymmetry": 0.32, "Vzz_axis": "at 17° to its shortest bond (to Rh)", "isotope": "27Al", "quadrupole_coupling_size_MHz": 7.93, "highest_NQR_line_MHz": 2.33}}}, "ground_state": {"method": "r²SCAN", "program": "dft", "energy_above_hull_meV_per_atom": 11, "magnetic_order": "none"}, "notes_on_the_results": {"notes": ["By Löwdin's projections, Al's p orbital along the axis of Vzz holds 0.79 electrons, and the two across it 0.78 each on average. These counts move charge from anions to cations, so they compare only between sites with like neighbours, and to about 0.03 electron. In our tests an imbalance of under 0.2 electron followed the gradient poorly.", "At Y and Rh, a coarser mesh of k-points may change the gradient by up to a quarter, or by 0.04 × 10²¹ V/m² where it is small.", "Where the asymmetry is near 1, Vzz's sign and axis say little.", "The remaining notes are on the crystal's structure and ground state.", "The crystal lies 11 meV per atom above another structure of this formula, one from Alexandria in space group Immm."]}, "run_times": {"this_property": ["r²SCAN single point with electric field gradients, 2 runs (10 atoms): 17 s (1,008 k-points) and 32 s (1,920 k-points) on 16 vCPUs (AMD EPYC).", "r²SCAN single point (10 atoms, 450 k-points): 17 s on 16 vCPUs (AMD EPYC).", "Together these used 18 vCPU-minutes."]}}